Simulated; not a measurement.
{"formula": "LaI2F", "space_group": "P6_3/mmc", "property": "band gap", "method": {"name": "HSE06, without phonons or spin–orbit coupling, but for the values that name the coupling", "program": "dft", "known_error": "In our tests on 150 semiconductors to which it gave 1 to 4 eV, HSE06 missed the measured gap by 0.3 eV on average, and was up to about 1 eV too narrow in ionic ones."}, "notes": ["The change that spin–orbit coupling makes to the gap is from HSE06 made self-consistent with it.", "In our tests on 16 gaps under 4 eV, HSE06 with the coupling was 0.2 eV narrower than measured on average, and it can be 1 eV narrower in an ionic crystal."], "structure": {"cell": {"a": 4.28, "c": 15.706}, "sites": [["La", "2b", 0, 0, 0.25], ["I", "4f", "1/3", "2/3", 0.6083], ["F", "2c", "1/3", "2/3", 0.25]], "relaxed_in": "r²SCAN+rVV10", "starting_structure": "a calculated one, made by putting other elements into a structure from the Materials Project or the Crystallography Open Database and relaxing it with the learned potential PET-OMat"}, "values": {"band_gap_eV": 3.7, "gap_type": "direct", "valence_top_at": "Γ", "conduction_bottom_at": "Γ", "least_direct_gap_eV": 3.7, "band_gap_with_spin_orbit_eV": 3.33, "least_direct_gap_with_spin_orbit_eV": 3.33}, "ground_state": {"method": "r²SCAN+rVV10", "program": "dft", "energy_above_hull_meV_per_atom": 0, "band_gap_eV": 2.99, "band_gap_with_spin_orbit_eV": 2.66, "magnetic_order": "none"}, "run_times": {"this_property": ["HSE06 single point with band energies (8 atoms, 54 k-points, bands at 2 k-points): 21 s on 16 vCPUs (AMD EPYC).", "HSE06 single point (8 atoms, 32 k-points): 11 s on 16 vCPUs (AMD EPYC).", "HSE06+SOC single point (8 atoms, 32 k-points): 48 s on 16 vCPUs (AMD EPYC).", "Together these used 21 vCPU-minutes."]}}